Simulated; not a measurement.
{"material": "amorphous SiO₂/largely crystalline HfO₂ with an oxide layer of 50% Ta and 50% Tl", "family": "dipole layers between amorphous silica and largely crystalline hafnia", "design": {"dopant": "Tl", "codopant": "Ta", "share": 50}, "added_cations_1e14_per_cm2": {"Ta": 3.63, "Tl": 3.63}, "method": "Learned potentials made this structure. NEP89 quenched the two films, and PET-MAD relaxed them, and then, with every mass set to 25 u, melted the middle of the stack at 5000 K, held it at 3200 K for 4.5 ps, cooled it to 1400 K in 9 ps and then to 100 K, and relaxed it. r²SCAN at 500 eV (PAW, Γ point, dipole correction) then relaxed it for up to 12 steps, towards 0.12 eV/Å. Atoms tagged 0 stayed where the potentials put them, and those tagged 2 moved as one body. The undoped stacks' and crystalline oxides' values were calculated beforehand in the DFT code, with the same PAW files. A threshold shift is the vacuum step of a blank, which is the same stack with a layer of HfO₂, less this stack's.", "check_against_measurements": "This method missed its check: for six elements, differences between mean shifts were 0.32 V off, where 0.25 was allowed and predicting no change gives 0.44. That supports a large change's direction, and not its size. The other quantities are unchecked. No measured shift was compared for Tl.", "limits": "There is no silicon channel, gate metal or fixed charge, and the layer was put at the interface by hand. The potentials have no explicit long-range electrostatics. PET-MAD's energies favour large dipoles more than r²SCAN's do, so it probably exaggerates differences between layers. The slab's free faces can set its gap. The melt's height is fixed by an assumed volume for each oxide, which the added thickness mostly repeats.", "note": "This is one small glass. Its step scatters from glass to glass by 0.6 to 1.2 V, depending on the layer, so only the mean of many is a prediction. A state's shares are as the DFT code divides it among the atoms, and another division would give other shares.", "zero_of_the_shifts": "The blank only adds HfO₂ to HfO₂, which should shift nothing, yet its vacuum step lies 0.26 ± 0.05 V from that of the stack with no layer, for an unknown cause. So the zero of these shifts is unsure by about that much, and those from the blank were mostly more negative than the measured ones.", "threshold_shift_of_all_cells_V": {"mean": -0.627, "standard_error": 0.073, "cells": 128, "mean_from_the_stack_with_no_layer": -0.362}, "r2SCAN": {"vacuum_step_hafnia_less_silica_eV": -1.445, "slab_gap_eV": 3.919, "highest_filled_state_shares": {"O": 0.92, "Si": 0.0, "Hf": 0.07, "Ta": 0.0, "Tl": 0.0}, "lowest_empty_state_shares": {"O": 0.42, "Si": 0.0, "Hf": 0.12, "Ta": 0.26, "Tl": 0.2}, "threshold_shift_V": -0.346, "largest_force_left_eV_per_angstrom": 0.118, "dopants": {"Ta": {"effective_coordination_number": 4.97, "oxygen_bond_angstrom": 1.934, "share_of_its_oxygens_on_Si": 0.12, "share_of_its_oxygens_on_Hf": 0.65}, "Tl": {"effective_coordination_number": 5.82, "oxygen_bond_angstrom": 2.858, "share_of_its_oxygens_on_Si": 0.38, "share_of_its_oxygens_on_Hf": 0.54}}, "Si_O_Si_bridges": 47, "oxygens_on_one_Si": 3, "O_O_bonds": 0}, "structure_from_the_learned_potentials": {"cell_angstrom": [10.5, 10.5, 30.0], "elements": "O O Si O Si O Si O O O O Si O Si O O Si O O O O O O Si O O O O Si O O O Si Si Si O O Si O O Si O Si O O Si Si O O Si O Si Si O Si Si O O O O O O O O O O O Si O O Si Si Hf O O Hf O Hf Hf O O O O O O Hf O Hf O O O O O Hf Hf O Hf Hf O O Hf Hf O O Hf Hf Hf O O Hf O Hf O O O O O O Hf Hf O O O Hf O Hf O O O O O O O O O O O O Hf O O O Hf Hf Ta O Ta Tl Ta O O O Ta O O Tl Tl O Tl O O O O O", "tags": "11100011000100101010111111001111011110100100110001010000101110011011010122222211221222221121222212211121121121211122221212121121112111112112112111111111111111111111", "positions_angstrom": [[7.127, 2.518, 10.539], [3.402, 5.325, 10.166], [0.656, 6.209, 11.134], [10.055, 2.446, 9.273], [4.059, 4.326, 6.323], [10.076, 6.903, 8.115], [3.42, 6.278, 11.468], [6.815, 3.707, 12.906], [9.13, 8.247, 6.236], [6.52, 6.773, 8.078], [8.006, 0.011, 6.168], [4.456, 9.105, 11.012], [5.602, 4.932, 6.257], [1.937, 6.441, 6.015], [1.105, 7.344, 10.062], [5.473, 0.71, 6.905], [6.27, 5.354, 12.565], [7.048, 4.171, 8.31], [7.327, 6.645, 12.516], [9.766, 10.467, 8.021], [9.013, 0.313, 10.439], [5.723, 8.394, 10.304], [4.117, 0.016, 10.233], [2.986, 1.114, 9.759], [5.015, 3.247, 9.477], [0.042, 0.094, 12.554], [3.003, 5.303, 5.477], [2.064, 6.485, 7.64], [8.982, 0.016, 12.007], [9.581, 5.029, 19.653], [2.738, 2.744, 10.047], [4.631, 5.795, 12.419], [3.913, 1.186, 6.749], [8.386, 7.5, 11.659], [6.474, 3.814, 9.792], [4.549, 9.537, 12.579], [1.93, 6.053, 12.15], [9.46, 9.825, 6.531], [6.45, 5.048, 10.831], [7.665, 1.368, 8.363], [1.809, 9.397, 6.272], [8.093, 7.622, 10.058], [6.841, 5.403, 7.254], [6.835, 9.361, 8.281], [8.443, 9.026, 12.291], [10.378, 3.287, 10.694], [6.793, 7.977, 9.137], [0.389, 10.054, 5.747], [3.007, 0.001, 6.04], [3.712, 10.406, 13.674], [3.948, 2.685, 6.031], [3.595, 3.969, 9.338], [1.074, 7.456, 8.476], [0.328, 6.162, 5.71], [9.141, 1.09, 9.037], [9.542, 6.713, 6.588], [2.628, 0.891, 12.861], [3.537, 4.511, 7.804], [9.097, 3.562, 11.664], [4.886, 0.744, 14.444], [0.432, 4.773, 10.378], [3.166, 1.264, 8.195], [1.465, 8.93, 7.835], [0.797, 2.483, 11.784], [3.436, 7.847, 11.052], [2.218, 7.992, 5.51], [8.121, 1.26, 12.674], [7.746, 2.727, 12.01], [8.254, 5.712, 6.475], [1.651, 0.452, 10.433], [6.946, 0.243, 7.411], [1.291, 0.955, 11.936], [9.801, 8.816, 24.086], [2.797, 2.319, 22.517], [8.046, 4.723, 24.512], [8.05, 0.909, 22.997], [9.795, 2.321, 22.514], [4.548, 0.909, 23.0], [5.117, 4.639, 19.13], [9.06, 0.04, 18.032], [2.797, 7.566, 22.5], [1.049, 9.961, 24.518], [9.962, 2.196, 18.837], [8.052, 9.965, 24.518], [9.799, 5.039, 22.698], [6.3, 8.818, 24.09], [6.298, 10.293, 22.708], [1.05, 6.154, 22.98], [2.77, 9.658, 14.739], [8.016, 1.36, 20.835], [4.546, 9.964, 24.523], [4.369, 6.179, 20.467], [9.804, 7.567, 22.498], [2.799, 3.572, 24.098], [6.298, 3.575, 24.094], [8.047, 2.279, 24.47], [2.868, 2.279, 20.406], [9.797, 3.573, 24.096], [9.8, 10.293, 22.702], [8.336, 3.863, 17.045], [0.406, 0.124, 19.086], [8.085, 2.034, 17.903], [4.55, 2.277, 24.474], [3.878, 0.005, 16.966], [7.8, 8.983, 17.519], [1.049, 0.908, 22.996], [9.977, 7.25, 20.408], [6.825, 3.337, 19.111], [1.049, 7.518, 24.456], [8.408, 5.519, 18.069], [1.049, 4.717, 24.514], [10.134, 3.139, 20.553], [3.42, 3.228, 18.566], [7.382, 6.949, 16.858], [6.299, 5.04, 22.692], [8.052, 7.524, 24.452], [6.294, 2.32, 22.513], [2.801, 5.037, 22.7], [2.874, 7.783, 20.302], [8.05, 6.158, 22.978], [4.506, 8.72, 20.609], [4.55, 4.721, 24.514], [4.79, 5.16, 17.199], [2.798, 8.815, 24.088], [1.206, 6.423, 20.853], [6.156, 7.54, 20.394], [1.044, 2.274, 24.471], [6.974, 8.856, 19.253], [8.081, 6.815, 20.976], [2.215, 1.015, 18.777], [6.301, 7.57, 22.5], [6.095, 5.476, 14.309], [2.969, 7.859, 18.287], [7.535, 1.515, 15.99], [1.442, 3.727, 20.456], [6.399, 9.475, 16.224], [4.552, 7.524, 24.452], [6.618, 5.974, 19.103], [6.15, 1.839, 20.36], [2.799, 10.292, 22.704], [1.63, 7.499, 15.783], [6.32, 0.987, 18.235], [4.549, 6.156, 22.979], [5.698, 6.359, 15.978], [0.024, 7.781, 16.699], [9.256, 8.712, 15.819], [2.955, 8.748, 16.544], [3.861, 3.515, 14.159], [3.141, 1.851, 17.236], [9.962, 5.957, 16.683], [0.779, 8.914, 20.13], [0.904, 1.205, 20.874], [5.826, 0.766, 16.183], [1.036, 9.455, 17.373], [4.698, 3.387, 20.65], [1.657, 5.025, 17.988], [10.399, 0.674, 15.303], [1.87, 2.391, 16.097], [9.146, 4.423, 14.708], [9.45, 7.677, 18.452], [4.767, 2.428, 16.437], [4.424, 0.926, 20.878], [4.353, 7.765, 15.853], [9.83, 6.755, 11.876]]}, "structure_after_r2SCAN": {"cell_angstrom": [10.5, 10.5, 30.0], "elements": "O O Si O Si O Si O O O O Si O Si O O Si O O O O O O Si O O O O Si O O O Si Si Si O O Si O O Si O Si O O Si Si O O Si O Si Si O Si Si O O O O O O O O O O O Si O O Si Si Hf O O Hf O Hf Hf O O O O O O Hf O Hf O O O O O Hf Hf O Hf Hf O O Hf Hf O O Hf Hf Hf O O Hf O Hf O O O O O O Hf Hf O O O Hf O Hf O O O O O O O O O O O O Hf O O O Hf Hf Ta O Ta Tl Ta O O O Ta O O Tl Tl O Tl O O O O O", "tags": "11100011000100101010111111001111011110100100110001010000101110011011010122222211221222221121222212211121121121211122221212121121112111112112112111111111111111111111", "positions_angstrom": [[7.114, 2.53, 10.55], [3.387, 5.352, 10.147], [0.657, 6.221, 11.127], [10.055, 2.446, 9.273], [4.059, 4.326, 6.323], [10.076, 6.903, 8.115], [3.413, 6.307, 11.449], [6.817, 3.743, 12.903], [9.13, 8.247, 6.236], [6.52, 6.773, 8.078], [8.006, 0.011, 6.168], [4.458, 9.121, 11.003], [5.602, 4.932, 6.257], [1.937, 6.441, 6.015], [1.108, 7.354, 10.058], [5.473, 0.71, 6.905], [6.276, 5.387, 12.549], [7.048, 4.171, 8.31], [7.342, 6.666, 12.501], [9.766, 10.467, 8.021], [9.015, 0.322, 10.44], [5.707, 8.387, 10.288], [4.108, 0.03, 10.231], [2.977, 1.124, 9.755], [5.01, 3.273, 9.495], [0.053, 0.116, 12.55], [3.003, 5.303, 5.477], [2.064, 6.485, 7.64], [8.99, 0.039, 12.009], [9.55, 5.234, 19.603], [2.736, 2.755, 10.039], [4.638, 5.835, 12.377], [3.913, 1.186, 6.749], [8.399, 7.526, 11.653], [6.475, 3.831, 9.796], [4.579, 9.569, 12.563], [1.932, 6.064, 12.14], [9.46, 9.825, 6.531], [6.458, 5.07, 10.823], [7.665, 1.368, 8.363], [1.809, 9.397, 6.272], [8.098, 7.644, 10.054], [6.841, 5.403, 7.254], [6.835, 9.361, 8.281], [8.452, 9.048, 12.287], [10.368, 3.304, 10.68], [6.793, 7.977, 9.137], [0.389, 10.054, 5.747], [3.007, 0.001, 6.04], [3.74, 10.49, 13.612], [3.948, 2.685, 6.031], [3.591, 3.986, 9.342], [1.074, 7.456, 8.476], [0.328, 6.162, 5.71], [9.141, 1.09, 9.037], [9.542, 6.713, 6.588], [2.659, 0.951, 12.78], [3.537, 4.511, 7.804], [9.089, 3.583, 11.644], [4.889, 0.874, 14.359], [0.427, 4.789, 10.364], [3.166, 1.264, 8.195], [1.465, 8.93, 7.835], [0.789, 2.503, 11.765], [3.418, 7.88, 11.054], [2.218, 7.992, 5.51], [8.132, 1.285, 12.674], [7.744, 2.753, 12.014], [8.254, 5.712, 6.475], [1.628, 0.466, 10.403], [6.946, 0.243, 7.411], [1.288, 0.976, 11.907], [9.752, 9.008, 24.022], [2.749, 2.511, 22.453], [7.998, 4.915, 24.449], [8.001, 1.101, 22.934], [9.747, 2.513, 22.45], [4.5, 1.101, 22.937], [5.079, 4.827, 19.087], [9.006, 0.225, 17.946], [2.749, 7.758, 22.437], [1.001, 10.153, 24.454], [9.91, 2.39, 18.782], [8.004, 10.157, 24.454], [9.751, 5.231, 22.634], [6.251, 9.01, 24.026], [6.249, 10.485, 22.644], [1.002, 6.346, 22.917], [2.788, 9.759, 14.674], [7.97, 1.543, 20.758], [4.497, 10.156, 24.459], [4.34, 6.37, 20.413], [9.756, 7.759, 22.434], [2.751, 3.764, 24.035], [6.25, 3.767, 24.03], [7.998, 2.471, 24.406], [2.82, 2.463, 20.337], [9.749, 3.765, 24.032], [9.752, 10.485, 22.638], [8.294, 4.055, 17.015], [0.353, 0.321, 19.009], [8.027, 2.231, 17.859], [4.502, 2.469, 24.41], [3.835, 0.192, 16.9], [7.776, 9.135, 17.416], [1.001, 1.1, 22.932], [9.938, 7.442, 20.344], [6.784, 3.537, 19.087], [1.0, 7.71, 24.392], [8.383, 5.718, 18.014], [1.001, 4.909, 24.45], [10.089, 3.338, 20.495], [3.405, 3.408, 18.502], [7.353, 7.115, 16.77], [6.251, 5.232, 22.629], [8.003, 7.716, 24.388], [6.246, 2.512, 22.45], [2.752, 5.229, 22.636], [2.837, 7.98, 20.253], [8.001, 6.35, 22.915], [4.473, 8.9, 20.546], [4.502, 4.913, 24.45], [4.752, 5.324, 17.156], [2.75, 9.007, 24.024], [1.161, 6.623, 20.789], [6.126, 7.726, 20.314], [0.996, 2.466, 24.407], [6.929, 9.024, 19.14], [8.036, 7.012, 20.904], [2.161, 1.208, 18.708], [6.252, 7.762, 22.436], [6.071, 5.545, 14.281], [2.908, 8.047, 18.245], [7.488, 1.723, 15.94], [1.394, 3.911, 20.392], [6.369, 9.679, 16.169], [4.504, 7.716, 24.388], [6.579, 6.166, 19.022], [6.097, 2.037, 20.307], [2.75, 10.484, 22.641], [1.632, 7.652, 15.745], [6.236, 1.22, 18.161], [4.501, 6.348, 22.915], [5.675, 6.48, 15.92], [0.012, 7.959, 16.632], [9.25, 8.876, 15.728], [2.942, 8.919, 16.487], [3.772, 3.6, 14.045], [3.09, 2.039, 17.166], [9.942, 6.136, 16.621], [0.714, 9.118, 20.058], [0.854, 1.394, 20.806], [5.79, 0.964, 16.12], [1.005, 9.65, 17.292], [4.64, 3.58, 20.602], [1.665, 5.249, 17.982], [10.312, 0.885, 15.268], [1.81, 2.577, 16.044], [9.158, 4.605, 14.666], [9.42, 7.86, 18.378], [4.692, 2.61, 16.312], [4.37, 1.12, 20.81], [4.375, 7.934, 15.871], [9.84, 6.778, 11.87]]}, "run_times": ["melt and quench of 2 cells with the learned potential PET-MAD, 64 runs (164 atoms): 2,117 to 5,622 s each on 4 vCPUs (AMD EPYC, Intel Xeon).", "r²SCAN relaxation, 128 runs (164 atoms): 115 to 777 s each on 16 vCPUs (AMD EPYC, Intel Xeon).", "HSE06 single point, 4 runs (164 atoms): 643 to 810 s each on 16 vCPUs (AMD EPYC)."]}